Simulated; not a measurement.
{"formula": "Na2LiHgCl5", "space_group": "Cmc2_1", "property": "relaxed structure and formation energy", "method": {"name": "r²SCAN+rVV10", "program": "dft"}, "notes": ["The values with spin–orbit coupling rest on a further run, with no atom moved. All the others leave it out.", "The hull is built from a list of measured and predicted phases of these elements, in the same method. Most of those were relaxed by a learned potential and then loosely by DFT, which in a few left the potential's cell as it was.", "A label such as Na1 counts that element's sites, in the structure's order.", "The formation energy is relative to bcc Na, bcc Li, solid Hg and Cl₂ molecules.", "Our list of phases has no other structure of this formula, so none was compared.", "The gap of a halide in r²SCAN+rVV10 is typically 25 to 35% too narrow, by our tests."], "caution": "Some of these results are doubtful; see the notes after them.", "structure": {"cell": {"a": 3.904, "b": 16.168, "c": 12.789}, "sites": [["Na", "4a", 0, 0.0865, 0], ["Na", "4a", 0, 0.1274, 0.3451], ["Li", "4a", 0, 0.4439, 0.2291], ["Hg", "4a", 0, 0.2191, 0.6276], ["Cl", "4a", 0, 0.0575, 0.6268], ["Cl", "4a", 0, 0.2704, 0.9811], ["Cl", "4a", 0, 0.2969, 0.2744], ["Cl", "4a", 0, 0.3762, 0.6579], ["Cl", "4a", 0, 0.5036, 0.3915]], "relaxed_in": "r²SCAN+rVV10", "before_relaxation": {"source": "a calculated one from the Alexandria database", "space_group": "Cmc2_1", "cell": {"a": 4, "b": 16.624, "c": 13.695}, "sites": [["Na", "4a", 0, 0.0656, 0], ["Na", "4a", 0, 0.0984, 0.2891], ["Li", "4a", 0, 0.4125, 0.2284], ["Hg", "4a", 0, 0.2379, 0.6096], ["Cl", "4a", 0, 0.077, 0.6312], ["Cl", "4a", 0, 0.2468, 0.9818], ["Cl", "4a", 0, 0.2682, 0.2533], ["Cl", "4a", 0, 0.398, 0.6402], ["Cl", "4a", 0, 0.494, 0.3714]]}}, "values": {"formation_energy_eV_per_atom": -1.664, "energy_above_hull_meV_per_atom": 44, "cohesive_energy_eV_per_atom": 2.91, "band_gap_eV": 2.71, "gap_is_direct": false, "least_direct_gap_eV": 2.97, "density_g_per_cm3": 3.54, "volume_Å3_per_atom": 22.42, "magnetic_order": "none", "formation_energy_with_spin_orbit_eV_per_atom": -1.661, "band_gap_with_spin_orbit_eV": 2.68, "least_direct_gap_with_spin_orbit_eV": 2.94, "dimensions_of_bonding": 3, "is_polar": true, "nearest_neighbours_Å": {"Li–Cl": 2.29, "Hg–Cl": 2.57, "Na–Cl": 2.8}, "neighbours": {"Na1": "6 Cl at 2.80 to 2.98 Å", "Na2": "7 Cl (2 at 2.86, 1 at 2.88 and 4 at 3.09 Å)", "Li": "5 Cl (4 at 2.29 to 2.45 and 1 at 3.05 Å) [distorted LiCl₅ trigonal bipyramid]", "Hg": "6 Cl at 2.57 to 2.72 Å [HgCl₆ octahedron, angles 85 to 93°]", "Cl1": "2 Li at 2.35 Å (112° apart), 1 Hg at 2.61 Å and 1 Na at 2.84 Å", "Cl2": "2 Hg at 2.71 Å (92° apart) and 3 Na (1 at 2.98 and 2 at 3.09 Å)", "Cl3": "1 Li at 2.45 Å, 2 Hg at 2.72 Å and 1 Na at 2.88 Å", "Cl4": "1 Hg at 2.57 Å, 4 Na (2 at 2.87 and 2 at 3.09 Å) and 1 Li at 3.05 Å", "Cl5": "1 Li at 2.29 Å and 4 Na (2 at 2.80 and 2 at 2.86 Å)"}, "shortest_distances_of_other_pairs_Å": {"Li–Hg": 3.53, "Na–Li": 3.85, "Na–Na": 3.9, "Li–Li": 3.9, "Hg–Hg": 3.9, "Na–Hg": 3.91}, "lowest_mixture_of_other_formulas": [{"formula": "NaCl", "space_group": "Fm-3m", "share_of_atoms": 0.444, "formation_energy_eV_per_atom": -2.147, "structure_is_from": "the Materials Project"}, {"formula": "HgCl2", "space_group": "Pnma", "share_of_atoms": 0.333, "formation_energy_eV_per_atom": -0.845, "structure_is_from": "the Materials Project"}, {"formula": "LiCl", "space_group": "Fm-3m", "share_of_atoms": 0.222, "formation_energy_eV_per_atom": -2.126, "structure_is_from": "the Materials Project"}], "energy_above_that_mixture_meV_per_atom": 44}, "notes_on_the_results": {"notes": ["DFT reaches this structure both by itself and after a learned potential has taken the relaxation's first steps. No distortion of lower symmetry was looked for, except any that an order of spins or orbitals brings, so the crystal may be unstable against one.", "The crystal's relaxation moved far from the starting structure.", "Through its 6 Cl, Na1 shares edges with 4 Na, 2 Li and 2 Hg, and corners with 6 Na (Na–Cl–Na 125 to 168°), 2 Li and 1 Hg. Through its 7 Cl, Na2 shares faces with 2 Na, edges with 2 Na, 2 Li and 3 Hg, and corners with 6 Na, 1 Li and 2 Hg. Through its 5 Cl, Li shares edges with 4 Na and 2 Hg, and corners with 3 Na, 2 Li (Li–Cl–Li 112°) and 1 Hg. Through its 6 Cl, Hg shares edges with 5 Na, 2 Li and 2 Hg, and corners with 3 Na and 1 Li.", "No moments survive from a start with parallel spins.", "The band gap is indirect, from the zone-boundary point k = (0, 1, 0) to Γ. The least direct gap lies at Γ. Here k is in the reciprocal axes of the conventional cell."], "on_the_method": {"known_error": "On compounds with a large volume per atom in our tests, it missed measured formation enthalpies by 0.06 eV per atom and volumes by 1.7% on average. Its competing phases and elements may have used any of our builds. Put on one zero, their energies agreed within 0.13 meV per atom in nine of ten, but about one magnetic run in fifty ended in another state."}}, "run_times": {"relaxation_and_ground_state": ["The learned potential PET-MAD, first guess at the structure, which DFT may not use (18 atoms): 19 s on 4 vCPUs (AMD EPYC).", "r²SCAN+rVV10 single point, 3 runs (18 atoms): from 17 s (20 k-points) to 40 s (24 k-points, spin-polarised) on 4 vCPUs (Intel Xeon), summing to 96 s.", "r²SCAN+rVV10 single point (18 atoms, 120 k-points): 17 s on 16 vCPUs (Intel Xeon).", "r²SCAN+rVV10 relaxation, 3 runs (18 atoms): from 11 s (20 k-points, 2 steps) to 23 s (20 k-points, 8 steps) on 16 vCPUs (Intel Xeon), summing to 51 s.", "r²SCAN+rVV10 single point with band energies, 2 runs (18 atoms, 24 k-points): 9 s (bands at 17 k-points) and 19 s (bands at 66 k-points) on 16 vCPUs (Intel Xeon).", "r²SCAN+rVV10+SOC single point with band energies (18 atoms, 20 k-points, bands at 11 k-points): 27 s on 16 vCPUs (Intel Xeon).", "Together these used 40 vCPU-minutes."]}}